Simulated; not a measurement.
{"formula": "In7SnBi2", "space_group": "P-1", "property": "Bader charges", "method": {"name": "r²SCAN+rVV10, with Bader's analysis of the density", "program": "our DFT code", "known_error": "In our tests on over 100 crystals, our DFT code's and VASP's mean charges of an element differed by 0.01 e in the median, and by about 0.3 e at most, in perchlorates, where our DFT code's match a calculation with all the electrons."}, "notes": ["Sites are numbered by element in the order of the structure's list, and are given only where an element's atoms differ by 0.05 e or more.", "A Bader charge is not an oxidation state: in a salt it's usually smaller, and in an alloy it also counts how the atoms share the space.", "Our own script averages the atoms' charges, and gives any maximum of the density on a bond between two like atoms of a non-metal or metalloid to those atoms.", "Electrons between the atoms, as in an electride, count as an atom's unless the density has a maximum there.", "The values leave out spin–orbit coupling."], "caution": "The crystal's structure or ground state is in some doubt; see the notes after the results.", "structure": {"cell": {"a": 4.418, "b": 6.633, "c": 10.012, "alpha": 94.06, "beta": 76.34, "gamma": 78.18}, "sites": [["In", "1a", 0, 0, 0], ["In", "2i", 0.035, 0.5965, 0.8049], ["In", "2i", 0.4718, 0.1132, 0.2891], ["In", "2i", 0.5014, 0.2967, 0.9097], ["Sn", "1h", 0.5, 0.5, 0.5], ["Bi", "2i", 0.016, 0.1973, 0.6101]], "relaxed_in": "r²SCAN+rVV10", "starting_structure": "a calculated one from the Alexandria database"}, "values": {"mean_charges_e": {"In": 0.06, "Sn": 0.02, "Bi": -0.22}, "charges_of_unlike_sites_e": {"In1": 0.01, "In2": 0.05, "In3": 0.13, "In4": 0.03}, "mean_basin_volumes_Å3": {"In": 26.2, "Sn": 28.4, "Bi": 32.5}}, "ground_state": {"method": "r²SCAN+rVV10", "program": "our DFT code", "energy_above_hull_meV_per_atom": 40, "magnetic_order": "none"}, "notes_on_the_results": {"notes": ["The remaining notes are on the crystal's structure and ground state.", "The crystal's relaxation moved far from the starting structure."]}, "run_times": {"this_property": ["Our DFT code, r²SCAN+rVV10 single point with Bader charges (10 atoms, 352 k-points): 28 s on 16 vCPUs (AMD EPYC)."]}}